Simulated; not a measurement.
{"formula": "Sr2NbO3N", "space_group": "Cmcm", "property": "Seebeck coefficient against doping and temperature", "of": {"carriers": "electrons"}, "method": {"name": "Boltzmann equation at a constant relaxation time, on HSE06's bands with spin–orbit coupling, as our own script fitted them to its levels and r²SCAN's", "program": "The DFT code and BoltzTraP2 26.3.1", "known_error": "In our tests on 16 doped crystals with gaps under 1 eV in r²SCAN, it missed 66 measured coefficients by 20 μV/K in the median, and nine in ten by under 70."}, "notes": ["BoltzTraP2 interpolated the bands from 429 k-points that symmetry leaves distinct, and misses further points near the edges by about 1 meV.", "Each mass is that of one parabolic band with as many electrons and the same conductivity or Seebeck coefficient.", "While one sign of carrier conducts, the coefficient depends on how the relaxation time changes with energy, and not on its length. The second set of values has scattering in proportion to the density of states, which in doped crystals missed measurements by more, nearly always falling short, and sometimes had the wrong sign.", "The highest power factor is sought among the dopings of 10¹⁷ to 10²¹ per cm³ that give the coefficient the carriers' own sign, and leave the Fermi level within 0.5 eV of the gap.", "Doping only moves the Fermi level in the static crystal's bands, which is crude at 10²¹ per cm³. Phonon drag and polarons are left out, and whether the crystal can be so doped or so heated isn't calculated."], "caution": "Some of these results are doubtful; see the notes after them.", "values": {"net_doping_per_cm3": [1e+18, 1e+19, 1e+20, 1e+21], "seebeck_coefficient_microvolt_per_K": {"300 K": [-479, -281, -92, null], "600 K": [-539, -341, -146, null], "900 K": [-575, -376, -180, null]}, "seebeck_coefficient_with_scattering_by_density_of_states_microvolt_per_K": {"300 K": [-470, -273, -87, null], "600 K": [-532, -333, -138, null], "900 K": [-566, -367, -170, null]}, "seebeck_coefficient_by_axis_microvolt_per_K": {"a": {"300 K": [-402, -206, -47, null], "600 K": [-479, -282, -105, null], "900 K": [-530, -334, -151, null]}, "b": {"300 K": [-480, -281, -92, null], "600 K": [-540, -342, -147, null], "900 K": [-576, -378, -181, null]}, "c": {"300 K": [-478, -280, -91, null], "600 K": [-539, -340, -145, null], "900 K": [-574, -376, -179, null]}}, "conductivity_over_relaxation_time_1e18_per_ohm_m_s": {"300 K": [0.092, 0.91, 8.8, null], "600 K": [0.088, 0.88, 8.5, null], "900 K": [0.085, 0.85, 8.2, null]}, "conductivity_over_relaxation_time_by_axis_1e18_per_ohm_m_s": {"a": {"300 K": [5.3e-05, 0.00047, 0.0022, null], "600 K": [2.9e-05, 0.00028, 0.0019, null], "900 K": [2.2e-05, 0.00021, 0.0017, null]}, "b": {"300 K": [0.1, 1.0, 9.9, null], "600 K": [0.098, 0.98, 9.6, null], "900 K": [0.095, 0.95, 9.3, null]}, "c": {"300 K": [0.17, 1.7, 17, null], "600 K": [0.17, 1.7, 16, null], "900 K": [0.16, 1.6, 15, null]}}, "undoped_seebeck_coefficient_microvolt_per_K": {"900 K": -246}, "undoped_seebeck_coefficient_with_scattering_by_density_of_states_microvolt_per_K": {"900 K": -517}, "undoped_seebeck_coefficient_by_axis_microvolt_per_K": {"a": {"900 K": -196}, "b": {"900 K": -431}, "c": {"900 K": -156}}, "undoped_conductivity_over_relaxation_time_1e18_per_ohm_m_s": {"900 K": 0.001}, "undoped_conductivity_over_relaxation_time_by_axis_1e18_per_ohm_m_s": {"a": {"900 K": 2.8e-07}, "b": {"900 K": 0.001}, "c": {"900 K": 0.0021}}, "undoped_carriers_of_each_sign_per_cm3": {"900 K": 7800000000000000.0}, "fermi_level_above_the_conduction_band_bottom_eV": {"300 K": [-0.09, -0.03, 0.07, null], "600 K": [-0.22, -0.1, 0.06, null], "900 K": [-0.36, -0.18, 0.03, null]}, "conductivity_mass_in_electron_masses": {"300 K": [0.31, 0.31, 0.32, null], "600 K": [0.32, 0.32, 0.33, null], "900 K": [0.33, 0.33, 0.34, null]}, "seebeck_mass_in_electron_masses": {"300 K": [0.89, 0.87, 0.7, null], "600 K": [0.71, 0.7, 0.63, null], "900 K": [0.63, 0.62, 0.58, null]}, "highest_power_factor_over_relaxation_time_1e10_W_per_m_K2_s": {"300 K": 9.6, "600 K": 18, "900 K": 27}, "doping_at_that_power_factor_per_cm3": {"300 K": 4e+19, "600 K": 7e+19, "900 K": 1e+20}, "seebeck_coefficient_at_that_power_factor_microvolt_per_K": {"300 K": -170, "600 K": -171, "900 K": -170}, "gap_of_these_bands_eV": 1.52}, "structure": {"cell": {"a": 12.493, "b": 5.794, "c": 5.724}, "sites": [["Sr", "8g", 0.144, 0.2265, 0.25], ["Nb", "4c", 0, 0.7305, 0.25], ["O", "4a", 0, 0, 0], ["O", "8g", 0.1609, 0.7747, 0.25], ["N", "4b", 0, 0.5, 0]], "relaxed_in": "r²SCAN", "starting_structure": "a calculated one from the Open Quantum Materials Database"}, "ground_state": {"method": "r²SCAN", "program": "dft", "energy_above_hull_meV_per_atom": 0, "magnetic_order": "none"}, "notes_on_the_results": {"notes": ["The bands are r²SCAN's, corrected by a fit to HSE06's own levels at 38 k-points. Near the edges the fit misses a point that is left out of it by about 1 meV, on average.", "The bands have a gap of 1.52 eV, against a gap of 0.97 eV in r²SCAN with spin–orbit coupling.", "Within 0.3 eV of their bottom, the conduction bands have minima at the zone-boundary point k = (1, 0, 0) (one valley). Here k is in the reciprocal axes of the conventional cell. Valleys with a barrier of under 15 meV between them count as one.", "The undoped values hang on the gap, and the coefficient above all on the assumption that electrons and holes have the same relaxation time. At 900 K they hold only for a perfect crystal, since a real one's defects can outnumber so few carriers. At 300 and 600 K the gap is too wide for the sums to give them.", "A null Seebeck coefficient at one doping is where the Fermi level would lie over 0.5 eV beyond the gap, which wasn't calculated.", "The values without an axis are for grains of all orientations side by side. It can conduct under 5% as well along a as it does at best, so the coefficient there is of little use.", "The remaining notes are on the crystal's structure and ground state.", "At its size, the gap in r²SCAN is typically 20 to 40% too narrow, by our tests, and can be under half the real one."]}, "run_times": {"this_property": ["r²SCAN+SOC single point with band energies, 9 runs (14 atoms, 96 k-points): from 11 s (bands at 8 k-points) to 33 s (bands at 86 k-points) on 16 vCPUs (AMD EPYC), summing to 3.3 min.", "Gaussian-process model of a hybrid's correction to the bands, 3 runs: 1 to 2 s each on 4 vCPUs (AMD EPYC), summing to 5 s.", "HSE06+SOC single point with band energies, 2 runs (14 atoms, 3×3×3 k-mesh, light settings): 76 s (bands at 12 k-points) and 80 s (bands at 18 k-points) on 16 vCPUs (AMD EPYC).", "BoltzTraP2, band interpolation and Boltzmann transport (14 atoms, 4 bands, 429 irreducible k-points): 13 s on 4 vCPUs (AMD EPYC).", "BoltzTraP2, band interpolation and search for valleys (14 atoms, 4 bands, 429 irreducible k-points): 12 s on 4 vCPUs (AMD EPYC).", "Together these used 97 vCPU-minutes."]}}